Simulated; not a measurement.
{"fragment": "CH3", "formula": "CH3", "face": "Al₃Ta(110)", "about": "Part of a network of reactions for the thermal atomic layer deposition of Al3Ta on itself. The slab was cut from the crystal at rev-vdW-DF2's lattice (a = 3.846, c = 8.550 Å), and is 8.1 Å thick, with its lowest 57% of atoms held and Al outermost. In rev-vdW-DF2 it had the lowest surface energy of 23 endings of 9 low-index faces that aren't polar, each in its smallest cell, at chemical potentials midway between those of the film's equilibria with its two neighbouring solids. In rev-vdW-DF2's tests of this slab with Cl, CO and an adatom, a finer k-mesh than the energies' moved an energy of adsorption by up to 0.01 eV (0.7%), a wider cell (where the site was the same) by 0.01 eV (0.6%), and more held layers by 0.04 eV (2.3%), where the percentages are of those energies' mean size.", "method": "Plane-wave PAW DFT. rev-vdW-DF2 made the structures and vibrations, from starts that learned potentials proposed, and r²SCAN+rVV10, optB88-vdW and RPBE are single points on those structures. optB88-vdW is close kin to rev-vdW-DF2, so their agreement shows little, and RPBE has no dispersion, so it binds large fragments too weakly. A star marks what is adsorbed. Each fragment is alone in its cell on a clean face, where a film that grows is crowded and rough. Energies are electronic, with no zero-point energy unless they say so. The slab is Al66Ta18, with its lowest 48 atoms held, in a cell of 1.40 nm² by 25 Å, with a dipole correction. Its k-mesh is 2×2 shifted for structures and 3×3 for energies, which are extrapolated from a Gaussian smearing of 0.2 eV. Each energy had a search for lower electronic states. rev-vdW-DF2's also tested for a magnet, and the other methods have spin only where it found one. Free molecules and solids were relaxed in rev-vdW-DF2 too, in cells and meshes of their own, and each method has one cutoff for them and the slab. Atoms count as bonded within 1.22 times the sum of their covalent radii plus 0.1 Å, and hollows of different stacking aren't told apart. Wavenumbers are with the slab held still, so by the reduced mass the stretch of a bond to one of its atoms is too low, by up to about half where that atom is much the lighter.", "search": "The learned potential PET-MAD relaxed 32 starts, which were made by docking it at random sites. It then tried 16 changes to the lowest. Another learned potential relaxed 96 more starts. DFT relaxed 2 of the proposed structures.", "known_errors": ["Against 9 binding energies of H, O and small molecules on Ru, Rh and Ir, derived from measurements, the mean absolute error was 0.33 eV (29% of the mean size) in rev-vdW-DF2, 0.49 (43%) in r²SCAN+rVV10, 0.33 (29%) in optB88-vdW and 0.29 (25%) in RPBE. In rev-vdW-DF2, all of them were too strong. RPBE's error is mostly that of NH₃ and two alkanes, which it binds too weakly or not at all. In rev-vdW-DF2, 7 differences between them of over 0.2 eV (0.61 on average) were 25% off, and 100% had the right sign. So rev-vdW-DF2 missed our pass mark (0.2 eV and 25%, with differences under 50% off and 85% right in sign). Trends between faces are barely tested. No measured case had a halogen, a precursor or a large ligand, or was on Mo or a compound.", "A random 75 early fragments were searched again, about three times as hard and from another seed. In rev-vdW-DF2 that found a state over 0.1 eV lower (3% of a mean formation energy) in 6 of them, by at most 0.8 eV. The larger ones among them had had about 50 to 65 starts on PET-MAD, where later ones have 112."], "adsorption_energy_eV": {"reaction": "CH3(g) → CH3*", "unpaired_electrons_in_the_gas": 1, "rev-vdW-DF2": -2.13, "r²SCAN+rVV10": -1.94, "optB88-vdW": -2.14, "RPBE": -1.8, "range": "0.34 eV, 17% of their mean size (0.20 eV without RPBE)", "signs": "agree"}, "formation_energy_eV": {"reaction": "CH4(g) → CH3* + 0.5 H2(g)", "rev-vdW-DF2": 0.33, "r²SCAN+rVV10": 0.41, "optB88-vdW": 0.27, "RPBE": 0.58, "range": "0.31 eV, 78% of their mean size (0.14 eV without RPBE)", "signs": "agree"}, "desorption": {"about": "Whole, by detailed balance with an ideal gas, assuming that every collision sticks with no barrier, on 15 sites a nm². It may react sooner. The adsorbate's atoms vibrate harmonically on a rigid slab, with imaginary modes and those under 50 cm⁻¹ raised to that, which understates the entropy of what is loosely bound.", "°C": [200, 300, 400], "rev-vdW-DF2_zero_point_change_on_adsorbing_eV": 0.13, "free_energy_of_adsorption_at_10_Pa_eV": {"rev-vdW-DF2": [-0.99, -0.77, -0.55], "r²SCAN+rVV10": [-0.79, -0.58, -0.36], "optB88-vdW": [-1.0, -0.78, -0.57], "RPBE": [-0.65, -0.44, -0.22]}, "log10_rate_constant_per_s": {"rev-vdW-DF2": [-6.2, -2.5, 0.1], "r²SCAN+rVV10": [-4.1, -0.8, 1.5], "optB88-vdW": [-6.3, -2.6, 0.0], "RPBE": [-2.7, 0.4, 2.6], "range": [3.6, 3.0, 2.6], "range_without_RPBE": [2.2, 1.8, 1.5]}}, "in_rev-vdW-DF2": {"bonded": "C to 1 Al", "bonds_to_the_slab_Å": {"C1–Al(s)": [2.0]}, "own_bonds_Å": {"C1–H2": 1.1, "C1–H3": 1.1, "C1–H4": 1.1}, "bader_charge_e": -0.73, "bader_charges_e": {"C1": -0.68, "H2": -0.02, "H3": -0.01, "H4": -0.01}, "work_function_eV": {"clean": 4.01, "with_it": 4.21}, "largest_move_of_a_slab_atom_Å": 0.32, "wavenumbers_cm-1": "44 74 104 458 592 637 1150 1391 1395 2906 2981 3001", "structure_Å": "C1 0.00 0.00 2.33; H2 0.98 -0.24 2.76; H3 -0.32 0.98 2.71; H4 -0.71 -0.76 2.70; Al(s) 0.03 0.00 0.32"}, "run_times": ["a search for a fragment's poses with the learned potential PET-MAD (88 atoms): 122 s on 16 vCPUs (Intel Xeon).", "relaxations with a learned potential, and not DFT (88 atoms): 12 s on one shared H100.", "rev-vdW-DF2 relaxation of a slab, 3 runs (84 to 88 atoms): 35 to 575 s each on 16 vCPUs (AMD EPYC, Intel Xeon).", "rev-vdW-DF2 single point on a slab, with a search for lower electronic states, 3 runs (84 to 88 atoms): 18 to 836 s each on 16 vCPUs (AMD EPYC, Intel Xeon).", "r²SCAN+rVV10 single point on a slab, with a search for lower electronic states, 2 runs (84 to 88 atoms): 126 to 426 s each on 16 vCPUs (AMD EPYC, Intel Xeon).", "optB88-vdW single point on a slab, with a search for lower electronic states, 2 runs (84 to 88 atoms): 29 to 54 s each on 16 vCPUs (AMD EPYC).", "RPBE single point on a slab, with a search for lower electronic states, 2 runs (84 to 88 atoms): 28 to 62 s each on 16 vCPUs (AMD EPYC, Intel Xeon).", "rev-vdW-DF2 force constants of an adsorbate by finite differences in the DFT code (88 atoms): 1,434 s on 16 vCPUs (Intel Xeon)."]}